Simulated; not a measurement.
{"formula": "Ag2ZnSiS4", "space_group": "Pc", "property": "point defect", "of": {"defect": "N on S's site", "site": ["S", "2a", 0.6124, 0.1265, 0.0075]}, "method": {"name": "DD-RSH-CAM supercell at one k-point, with the atoms held where r²SCAN left them after a search in PBEsol, and corrected for its size", "program": "VASP 6.6.1, with our DFT code for the band gap and the permittivities, and pydefect 0.10.1 for the correction", "known_error": "Four deep acceptors' levels were 0.4 to 1.2 eV deeper than measured."}, "notes": ["VASP then ran DD-RSH-CAM on four of the defect's structures and on the perfect cell, with the atoms held. Those are the states that were stable in r²SCAN or might become so, and the hybrid hasn't tested any other charge. The valence-band top is the perfect cell's highest level, moved by r²SCAN's step from its k-point to the true top, and the gap of 3.5 eV is DD-RSH-CAM's by our DFT code. DD-RSH-CAM's share of exact exchange falls from 100% at short range to 17% at long range, which is the inverse of the crystal's electronic permittivity, and is half way between at 0.4 Å.", "Only the nearest neighbours are listed, so longer bonds may be left out.", "The remaining notes are on the crystal's structure and ground state.", "r²SCAN puts Cu's and Ag's filled d levels too high, so such a compound's gap is typically 0.6 to 1.1 eV too narrow, and can close."], "caution": "Some of these results are doubtful; see the notes after them.", "values": {"host_band_gap_eV": 3.54, "stable_charges": [2, 1, 0, -1], "transition_levels": [{"charges": "+2/+1", "above_valence_band_eV": 0.21, "below_conduction_band_eV": 3.33}, {"charges": "+1/0", "above_valence_band_eV": 0.6, "below_conduction_band_eV": 2.94}, {"charges": "0/-1", "above_valence_band_eV": 0.67, "below_conduction_band_eV": 2.87}]}, "structure": {"cell": {"a": 6.427, "b": 6.553, "c": 10.163, "beta": 128.8}, "sites": [["Ag", "2a", 0, 0.1536, 0], ["Ag", "2a", 0.234, 0.3205, 0.7475], ["Zn", "2a", 0.7418, 0.3142, 0.242], ["Si", "2a", 0.4979, 0.184, 0.4951], ["S", "2a", 0.1529, 0.1994, 0.4816], ["S", "2a", 0.4096, 0.3156, 0.2733], ["S", "2a", 0.6124, 0.1265, 0.0075], ["S", "2a", 0.8166, 0.3406, 0.7188]], "relaxed_in": "r²SCAN", "starting_structure": "a calculated one from the Materials Project"}, "ground_state": {"method": "r²SCAN", "program": "our DFT code", "energy_above_hull_meV_per_atom": 0, "magnetic_order": "none"}, "notes_on_the_results": {"notes": ["Charges from +3 to −1 were calculated, in a supercell of 64 atoms whose images lie 12.1 Å apart. There, at one mean-value k-point, away from Γ, VASP relaxed 15 defect structures with PBEsol, and then, with r²SCAN, the best at each charge that the defect held. A relaxation stops, often at its first step in the second functional, once it is predicted to gain under 4 meV more in the first or 8 meV in the second, and that gain is counted. One that runs out of steps may have up to 50 meV left. The size correction (after Kumagai and Oba) uses a static permittivity of 8.5 to 8.7 by axis. Of three sites it is on the one that is lowest at a charge of −1, by 0.00 and 0.09 eV in PBEsol. Its other charges were started only there, and on another site its levels may differ. Of the four sites that S has, only three were calculated.", "As the Fermi level rises through the gap, the defect's charge goes from +2 to +1, then 0, then −1. (+2/+1) lies 0.21 eV above the valence-band top and 3.33 eV below the conduction-band bottom. (+1/0) lies 0.60 eV above the valence-band top and 2.94 eV below the conduction-band bottom. (0/−1) lies 0.67 eV above the valence-band top and 2.87 eV below the conduction-band bottom.", "Counting from the valence-band top, the study from r²SCAN's energies, in HSE06's gap of 3.0 eV, has (+2/−1) at 0.18 eV. That puts (+2/−1) 2.77 eV below HSE06's conduction-band bottom.", "At a charge of −1, it has 1 Si at 1.67 Å, 1 Zn at 1.92 Å and 2 Ag at 2.23 Å, where S had 1 Si at 2.14 Å, 1 Zn at 2.32 Å and 2 Ag at 2.54 Å, and lies 0.3 Å off the site. At a charge of 0, with one unpaired electron and 51% of the atoms' spin on one N, it has 1 Si at 1.68 Å, 1 Zn at 1.94 Å and 2 Ag at 2.22 Å, where S had 1 Si at 2.14 Å, 1 Zn at 2.32 Å and 2 Ag at 2.54 Å, and lies 0.3 Å off the site. At a charge of +1, it has 1 Si at 1.70 Å, 1 S at 1.84 Å and 2 Ag at 2.28 to 2.32 Å, where S had 1 Si at 2.14 Å, 1 Zn at 2.32 Å and 2 Ag at 2.54 Å, and lies 1.2 Å off the site, and one Zn atom has moved 0.8 Å away from the defect's site. At a charge of +2, with one unpaired electron and 49% of the atoms' spin on one N, it has 1 Si at 1.74 Å, 1 S at 1.77 Å and 2 Ag at 2.25 to 2.37 Å, where S had 1 Si at 2.14 Å, 1 Zn at 2.32 Å and 2 Ag at 2.54 Å, and lies 1.3 Å off the site, and one Zn atom has moved 0.8 Å away from the defect's site.", "At a charge of 0, DD-RSH-CAM leaves a force of 1.8 eV/Å, net of any in the perfect cell, on an atom, so that state might gain up to some tenths of an eV by relaxing.", "That near the valence-band top, and at so high a charge, (+2/+1) may not lie in the gap at all, given the error of the correction for the cell's size.", "The charge 0 is stable by only 0.04 eV, which is within this method's error, so it may not be stable at all."]}, "run_times": {"this_property": ["Our DFT code, r²SCAN DFPT permittivity and Born charges with their ground state (16 atoms, 48 k-points, further k-points of its own for the field's response): 57 s on 16 vCPUs (AMD EPYC).", "Our DFT code, RPA@r²SCAN dielectric matrix at one q-point with its ground state (16 atoms, 2 k-points, 1,391 empty bands, 150 eV screening cutoff): 29 s on 16 vCPUs (AMD EPYC).", "Our DFT code, DD-RSH-CAM single point (16 atoms, 36 k-points): 2.4 min on 16 vCPUs (AMD EPYC).", "Our DFT code, DD-RSH-CAM's screened stand-in single point with band energies (16 atoms, 36 k-points, bands at 1 k-point): 2.5 min on 16 vCPUs (AMD EPYC).", "Our DFT code, r²SCAN single point (16 atoms, 36 k-points): 14 s on 4 vCPUs (AMD EPYC).", "Our DFT code, HSE06 single point with band energies (16 atoms, 36 k-points, bands at 1 k-point): 2.1 min on 16 vCPUs (AMD EPYC).", "Our DFT code, r²SCAN single point with band energies (16 atoms, 60 k-points, bands at 4 k-points): 22 s on 4 vCPUs (AMD EPYC).", "Our DFT code, r²SCAN DFPT Γ-point phonons, permittivity and Born charges with their ground state (16 atoms, 48 k-points, further k-points of its own for the field's response): 1.8 min on 16 vCPUs (AMD EPYC).", "pydefect, finite-size charge corrections, 23 runs: 2 to 3 s each on 4 vCPUs (AMD EPYC), summing to 53 s.", "Its runs, timed or not, include those on the perfect crystal, and the semilocal search for the defect's structures."]}}